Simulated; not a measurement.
{"formula": "BaAu6In4", "space_group": "P-6", "property": "optical response and colour of a metal", "method": {"name": "r²SCAN", "program": "dft", "known_error": "In our tests on 21 metals, its reflectance near 633 nm missed the measured one by 4 percentage points in the median, but by 19 to 28 in copper, TiN and AuAl₂, and in an earlier test by 38 in VN."}, "notes": ["The spectrum is that of independent particles, without local fields or spin–orbit coupling. The free electrons' damping isn't calculated, but taken as 0.1 eV. The transitions between bands are smeared by 0.1 eV, and their lifetimes, which would smooth peaks and dips, are left out.", "A reflectance is a flat surface's at normal incidence, and the colour is that of its mirror reflection in daylight. They and ε are means over polarisations. The film is free-standing and has that mean ε, and the sunlight is AM1.5G. The sphere is far smaller than the wavelength, and a value for a range is a mean over photon energy.", "r²SCAN puts the filled d bands of Au too high, so any transitions from them begin too low, in a true metal by some tenths of an eV.", "The lowest plasmon is taken as the first energy at which ε₁ rises through zero with an ε₂ under 2, or under 5 if that zero is sharp. The strongest peak of energy loss can lie far higher. Over 8 eV ε₁ often grazes zero, so the plasmon can be many eV wide, and another zero could have counted. Its energy hasn't been tested against measurement."], "values": {"unscreened_plasma_energy_of_free_electrons_eV": 4.76, "least_unscreened_plasma_energy_over_polarisations_eV": 4.45, "polarisation_of_plasmon_and_onset": "along c", "lowest_plasmon_eV": 10.3, "interband_onset_eV": null, "reflectance_percent": {"450 nm": 62, "550 nm": 65, "633 nm": 72, "650 nm": 73}, "permittivity_at_633_nm": {"ε1": -14, "ε2": 14}, "interband_ε2": {"0.5 eV": 121, "0.75 eV": 80, "1 eV": 47, "1.25 eV": 34, "1.5 eV": 25, "2 eV": 13, "3 eV": 8.3, "5 eV": 3.8}, "plasmonic_quality_−ε1/ε2_at_633_nm": 1.0, "colour_CIELAB": {"L*": 85, "a*": 2, "b*": 3, "C*": 4}, "sunlight_absorbed_by_an_opaque_piece_percent": 27, "daylight_through_a_10_nm_film_percent": 28, "width_of_hyperbolic_range_eV": 0.0, "absorption_of_a_small_sphere_in_water_um2_per_um3": {"400 to 700 nm": 19, "700 to 1350 nm": 3.1}, "mean_interband_ε2_from_800_to_2500_nm": 56}, "structure": {"cell": {"a": 7.848, "c": 4.626}, "sites": [["Ba", "1a", 0, 0, 0], ["Au", "3j", 0.4835, 0.0949, 0], ["Au", "3k", 0.1328, 0.4011, 0.5], ["In", "1c", "1/3", "2/3", 0], ["In", "3k", 0.4049, 0.2825, 0.5]], "relaxed_in": "r²SCAN", "starting_structure": "a calculated one from the Alexandria database"}, "ground_state": {"method": "r²SCAN", "program": "dft", "energy_above_hull_meV_per_atom": 34, "magnetic_order": "none"}, "notes_on_the_results": {"notes": ["The free electrons' plasma energy is 4.76 eV (4.5 across c and 5.3 along c). The plasmon is given for light polarised along c, where the crystal conducts best. With the transitions between bands, the lowest plasmon lies at 10.30 eV, where that polarisation's ε₁ rises through zero and ε₂, with the free electrons' part, is 1.6.", "For light polarised along c, the ε₂ of the transitions between bands is already over 1 at 0.3 eV, the lowest energy that is looked at, so no onset is given. A clear window, in which it stays under 1 just above the plasmon, is looked for only where the plasmon lies under 5 eV.", "At 633 nm, depending on the polarisation, it reflects 74% across c and 67% along c, a contrast of 7 points.", "The absorption of a small sphere of it in water has no strong, clear peak between 0.5 and 5 eV, but rises to 123 μm² per μm³ by 5 eV. The sphere's plasmon needs ε₁ near −3.5 and a small ε₂."]}, "run_times": {"this_property": ["r²SCAN single point with independent-particle optics (11 atoms, 360 k-points, 166 bands, k·p interpolation between the k-points): 2.9 min on 4 vCPUs (AMD EPYC)."]}}